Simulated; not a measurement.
{"formula": "Cs3GeCl7", "space_group": "P4/mbm", "property": "band gap", "method": {"name": "HSE06, without phonons or spin–orbit coupling, but for the values that name the coupling", "program": "dft", "known_error": "In our tests on 31 oxides and halides of Zn, Cd, Ga, In, Ge, Sn or Sb, HSE06's gap was nearly always narrower than the measured one, by 0.55 eV on average."}, "structure": {"cell": {"a": 9.81, "c": 7.16}, "sites": [["Cs", "2a", 0, 0, 0], ["Cs", "4h", 0.1793, 0.6793, 0.5], ["Ge", "2d", 0, 0.5, 0], ["Cl", "2b", 0, 0, 0.5], ["Cl", "4g", 0.1645, 0.6645, 0], ["Cl", "8k", 0.3823, 0.8823, 0.2289]], "relaxed_in": "r²SCAN+rVV10", "starting_structure": "a calculated one from the Alexandria database"}, "values": {"band_gap_eV": 3.5, "gap_type": "direct", "valence_top_at": "Γ", "conduction_bottom_at": "Γ", "least_direct_gap_eV": 3.5, "band_gap_with_spin_orbit_eV": 3.47}, "ground_state": {"method": "r²SCAN+rVV10", "program": "dft", "energy_above_hull_meV_per_atom": 33, "band_gap_eV": 2.59, "magnetic_order": "none"}, "notes_on_the_results": {"notes": ["The gap with spin–orbit coupling is HSE06's, less the 0.03 eV that the coupling takes from the gap in r²SCAN on this structure."]}, "run_times": {"this_property": ["HSE06 single point (22 atoms, 16 k-points): 34 s on 32 vCPUs (Intel Xeon).", "r²SCAN single point, 2 runs (22 atoms): 20 s (16 k-points) and 49 s (54 k-points) on 4 vCPUs (Intel Xeon).", "r²SCAN single point with band energies (22 atoms, 16 k-points, bands at 31 k-points): 28 s on 16 vCPUs (Intel Xeon).", "r²SCAN single point with band energies (22 atoms, 16 k-points, bands at 6 k-points): 35 s on 4 vCPUs (Intel Xeon).", "r²SCAN+SOC single point with band energies (22 atoms, 16 k-points, with a search for the band edges over many further k-points): 24 s on 16 vCPUs (Intel Xeon).", "Together these used 39 vCPU-minutes.", "Of these, the runs added for a study of the band edges with spin–orbit coupling (methods run: r²SCAN, r²SCAN+SOC) used 21 vCPU-minutes.", "A calculation may also rest on runs that weren't added for it."]}}